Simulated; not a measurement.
{"formula": "Mo3Al8", "space_group": "C2/m", "property": "electric field gradients and quadrupole couplings", "method": {"name": "r²SCAN", "program": "dft", "known_error": "In our tests on 74 crystals, 83 quadrupole couplings of various elements lay typically 10% from the measured ones, and within 25% four times in five, though small ones can be far off."}, "notes": ["The gradients are for atoms at rest. Vzz is the tensor's principal value of largest size. A coupling is the size of eQVzz/h, for the isotope's tabulated quadrupole moment Q (Stone, IAEA, INDC(NDS)-0833, 2021). A site's number counts its element's sites in the structure's order."], "caution": "Some of these results are doubtful; see the notes after them.", "values": {"sites": {"Mo1": {"Vzz_1e21_V_per_m2": -12.6, "asymmetry": 0.04, "isotope": "95Mo", "quadrupole_coupling_size_MHz": 6.72, "highest_NQR_line_MHz": 2.02}, "Mo2": {"Vzz_1e21_V_per_m2": -9.89, "asymmetry": 0.44, "isotope": "95Mo", "quadrupole_coupling_size_MHz": 5.26, "highest_NQR_line_MHz": 1.52}, "Al1": {"Vzz_1e21_V_per_m2": -2.19, "asymmetry": 0.98, "isotope": "27Al", "quadrupole_coupling_size_MHz": 7.75, "highest_NQR_line_MHz": 2.06}, "Al2": {"Vzz_1e21_V_per_m2": -1.32, "asymmetry": 0.59, "Vzz_axis": "at 76° to its shortest bond (to Al)", "isotope": "27Al", "quadrupole_coupling_size_MHz": 4.66, "highest_NQR_line_MHz": 1.32}, "Al3": {"Vzz_1e21_V_per_m2": -0.89, "asymmetry": 0.15, "Vzz_axis": "towards a neighbouring Mo", "isotope": "27Al", "quadrupole_coupling_size_MHz": 3.15, "highest_NQR_line_MHz": 0.94}, "Al4": {"Vzz_1e21_V_per_m2": 4.28, "asymmetry": 0.05, "Vzz_axis": "at 89° to its shortest bond (to Mo)", "isotope": "27Al", "quadrupole_coupling_size_MHz": 15.2, "highest_NQR_line_MHz": 4.55}}}, "structure": {"cell": {"a": 9.175, "b": 3.632, "c": 10.026, "beta": 100.91}, "sites": [["Mo", "2a", 0, 0, 0], ["Mo", "4i", 0.0947, 0, 0.6595], ["Al", "4i", 0.1865, 0, 0.2777], ["Al", "4i", 0.2724, 0, 0.9098], ["Al", "4i", 0.3681, 0, 0.5417], ["Al", "4i", 0.4603, 0, 0.1795]], "relaxed_in": "r²SCAN", "starting_structure": "a calculated one from the Materials Project"}, "ground_state": {"method": "r²SCAN", "program": "dft", "energy_above_hull_meV_per_atom": 0, "magnetic_order": "none"}, "notes_on_the_results": {"notes": ["By Löwdin's projections, Al1's p orbital along the axis of Vzz holds 0.81 electrons, and the two across it 0.68 each on average; Al2's p orbital along the axis of Vzz holds 0.80 electrons, and the two across it 0.71 each on average; Al4's p orbital along the axis of Vzz holds 0.53 electrons, and the two across it 0.73 each on average. These counts move charge from anions to cations, so they compare only between sites with like neighbours, and to about 0.03 electron. So small an imbalance says little about the gradient.", "At Mo1 and Mo2, a coarser mesh of k-points may change the gradient by up to a quarter, or by 0.04 × 10²¹ V/m² where it is small.", "Where the asymmetry is near 1, Vzz's sign and axis say little.", "The remaining notes are on the crystal's structure and ground state.", "The ground state's bands, in r²SCAN, touch or overlap only slightly, and that functional can close a real gap."]}, "run_times": {"this_property": ["r²SCAN single point with electric field gradients, 2 runs (11 atoms): 4 s (540 k-points) and 6 s (1,152 k-points) on 16 vCPUs (AMD EPYC).", "r²SCAN single point (11 atoms, 540 k-points): 7 s on 16 vCPUs (AMD EPYC).", "Together these used 4.5 vCPU-minutes."]}}